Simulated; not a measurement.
{"stack_from_the_bottom_up": "RuAl(110) | about 3 C atoms per nm² | RuAl(110)", "subject": "The electrical resistance and the adhesion of a join that holds foreign atoms, such as an etch, a precursor or the air leaves, as at the floor of a via in a chip's wiring.", "series": ["Conductors on both sides of about 3 C atoms per nm² (what changes is the conductor)", "C between two crystals of RuAl(110) (what changes is its amount)", "About 3 foreign atoms per nm² between two crystals of RuAl(110) (what changes is their element)"], "method": {"structure": "Plane-wave PAW r²SCAN in our DFT code, at 0 K, with a smooth cutoff centred on 450 eV and no spin–orbit coupling. The slab has 102 atoms and 63 Å², with vacuum beyond it and a dipole correction. Its crystals share one plane lattice, at which each bulk was relaxed along the normal. Each lead's outer planes keep that bulk's spacing, and the upper ones move as one block. The rest was relaxed with 12 k-points in the plane and 0.2 eV of Gaussian smearing, without spin.", "search": "The learned potentials PET-MAD-XS and PET-MAD proposed forms, in 1,305 relaxations and short anneals. Those varied each crystal's translation and twin, the foreign atoms' places, those of a compound's unlike atoms, and the number of each lead's atoms at its face (by whole formula units), which come from or go to its bulk. The first, independent searches ended 0.00, 0.01, 0.01 and 0.01 J/m² over PET-MAD's lowest, and others went on from their forms, so a lower one may well exist. r²SCAN relaxed 12 forms, and the lowest that kept both leads' crystals whole is given, whose start PET-MAD had put 0.02 J/m² over its own. The faces, their orientation and the repeat were chosen, and the foreign atoms were kept at the join and from forming a gas's molecules, so their loss wasn't tried.", "resistance": "Landauer transmission at zero bias between two semi-infinite perfect crystals, from plane-wave PAW DFT in our DFT code, in r²SCAN, PBEsol and LAK (the meta-GGA of Lebeda, Aschebrock and Kümmel), all on one structure. The junction's potential comes from a slab of 202 atoms, with about 15 Å or more of each crystal, k-points that span 38 Å or more, a Gaussian smearing of 0.1 eV and no search for lower electronic states. Each crystal's potential comes from a bulk run of its own. The plane waves fade out smoothly around 450 eV in r²SCAN, 390 eV in PBEsol and 570 eV in LAK. The conductance per area, G, is averaged over the electrons' energies at 300 K, with the atoms at rest, and is summed over 86 inequivalent k-points in r²SCAN, on a fixed mesh of 14×12. With G₁ and G₂ the perfect crystals' ballistic conductances, the specific resistance is 1/G − (1/G₁ + 1/G₂)/2, a formula that takes the arriving electrons' directions to be randomised. 1 fΩ m² is 10⁻¹⁵ Ω m².", "adhesion": "The work of separation is the least that was found for a cut at the join, with the foreign atoms free to take any place on either face, so a fast crack may need more. The leads' atoms only relax after each such move, though that can rebuild a face. None comes from or goes to the bulk on parting, so the faces keep any vacancies of the join. The potentials relaxed 685 partings, and r²SCAN their best 6. Those came from two independent searches, whose works agreed within 0.01 J/m². They tried other places for the foreign atoms only in cuts that ran among them or within about a plane of the nearest, though then from any depth, and only relaxed the other cuts. Each half keeps the stack's plane lattice, and was shaken and relaxed by r²SCAN, with no other search for reconstructions. The energies are single points with 26 k-points and 0.15 eV of smearing, extrapolated to none, each with a search for lower electronic states, which tries other magnetic orders in r²SCAN only. PBEsol and RPBE use r²SCAN's structures, scaled evenly to their own mean volume of the two leads."}, "checks_and_errors": {"resistance": "This method missed its lab check. On sharp joins of 27 pairs of elemental metals, the main method differed from the resistances measured in cold, mostly sputtered multilayers by a factor of 1.8 on average, with 16 too high, and several off by over threefold. A magnet counted by a quarter of the sum of its two spins' resistances. Without the 4 pairs that mix most in those samples the mean factor was 1.6. Where two pairs' measurements differ by over 75%, it ordered them rightly 83% of the time. Through a layer of h-BN it was many orders of magnitude under the one measurement, whose transferred sheet may not have been in clean contact. We found no usable measurement for a conducting liner, a residue or a compound's join. As a second code, SIESTA with TBtrans repeated 88 of our smaller junctions in PBEsol, on the same structures and by the same formula. Of those, 53 had a liner or residue, and 81 were drawn at random. It gave no result on 2 more. It hadn't finished 2 more. Our DFT code's whole resistance differed from SIESTA's by a median 1.9%, and by at most 17%.", "adhesion": "Works of adhesion missed our lab check, on 12 similar pairs, nearly all with Cu. Clean cells at 0 K differed from the measurements, most of which were made hot, by 99% of their size on average (10 too high).", "our_tests_of_these_stacks": "In 12 stacks, longer leads with refined k-points moved the resistance by under 4%, but by 9% through graphene. In eight, denser k-points moved the work by under 1%. The structure is far less sure. Nearly tied forms have differed twofold in resistance. In ten such joins a repeat of 1.6 to 2 times the area, with nearly the same amount, changed the resistance by a median 11% and by up to 33%. It changed the work by a median 11% and by up to 43%, except that the weakest join's doubled. Those changes include any misses of the searches. In 12 drawn at random, a search of twice the effort from another seed ended over 0.01 J/m² lower twice and higher twice, by up to 0.09 J/m² (about 4% of a typical work). ", "limits": "A join with foreign atoms is in the lowest form that was found with the conductors' faces free to rearrange, and not as a process would leave it. Leads of one conductor are aligned or twinned, so their clean join has no ordinary grain boundary and little or no resistance, whereas two conductors' has its own. The repeat is too small for wide islands. Semilocal functionals can make an oxide or a halide conduct too well."}, "layers_in_r²SCAN": {"lower RuAl": {"crystal": "CsCl type", "surface_cells": 5, "principal_strains_in_the_plane_percent": [0.0, 0.0], "strain_along_the_normal_percent": 0.0}, "C": {"atoms": {"C": 2}, "atoms_per_nm2": 3.2, "range_of_their_heights_A": 4.31}, "upper RuAl": {"crystal": "CsCl type", "surface_cells": 5, "principal_strains_in_the_plane_percent": [0.0, 0.0], "strain_along_the_normal_percent": 0.0, "least_angle_between_its_closest_rows_and_those_of_the_crystal_below_deg": 0}, "the_conductor's_atoms_at_the_join_beyond_two_perfect_faces": 0}, "resistance": {"by_method": {"r²SCAN": {"specific_resistance_fOhm_m2": 0.478, "conductance_per_fOhm_m2": 0.8233, "perfect_crystal's_ballistic_conductance_per_fOhm_m2": 1.36, "percent_of_channels_reflected": 39.4, "change_in_the_resistance_on_every_other_k_point_percent": 0.1}, "PBEsol": {"specific_resistance_fOhm_m2": 0.442, "conductance_per_fOhm_m2": 0.8511, "perfect_crystal's_ballistic_conductance_per_fOhm_m2": 1.36, "percent_of_channels_reflected": 37.6, "change_in_the_resistance_on_every_other_k_point_percent": 0.8}, "LAK": {"specific_resistance_fOhm_m2": 0.513, "conductance_per_fOhm_m2": 0.7996, "perfect_crystal's_ballistic_conductance_per_fOhm_m2": 1.35, "percent_of_channels_reflected": 41.0, "change_in_the_resistance_on_every_other_k_point_percent": 0.8}}, "range_across_methods_as_percent_of_their_mean": 14.7, "what_it_adds_to_a_via_of_10_by_10_nm_in_r²SCAN_ohm": 4.78}, "adhesion": {"the weakest cut": {"work_of_separation_J_m2": {"r²SCAN": 4.3, "PBEsol": 4.53, "RPBE": 3.58}, "C_atoms_on_each_half": {"lower": 2, "upper": 0}, "outer_layers_of_each_relaxed_half_ending_at_its_face": {"lower": "5 Al + 5 Ru / 5 Al + 5 Ru / 2 C", "upper": "5 Al + 5 Ru / 5 Al + 5 Ru / 5 Al + 5 Ru"}, "work_functions_of_the_parted_faces_in_r²SCAN_eV": {"lower half": 5.27, "upper half": 4.76}}}, "other_low_forms": [{"r²SCAN_energy_over_the_given_form_J_m2": 0.015, "r²SCAN_specific_resistance_fOhm_m2": 0.557}, {"r²SCAN_energy_over_the_given_form_J_m2": 0.041, "r²SCAN_specific_resistance_fOhm_m2": 0.631}], "with_copper_for_comparison": {"Cu(111) | about 3 C atoms per nm² | Cu(111)": {"specific_resistance_fOhm_m2": {"r²SCAN": 0.305, "PBEsol": 0.303, "LAK": 0.311}, "work_of_separation_J_m2": {"r²SCAN": 2.79, "PBEsol": 2.99, "RPBE": 1.94}}}, "bonds_and_charges_in_r²SCAN": {"C": {"its_atoms": {"C": {"atoms": 2, "mean_bader_charge_e": -1.59, "mean_hirshfeld_moment_muB": 0.0}}, "their_neighbours": {"C-Al": {"shortest_A": 1.94, "within_2.36_A": {"for_each_atom": 2.0, "mean_A": 1.94}}, "C-Ru": {"shortest_A": 2.0, "within_2.65_A": {"for_each_atom": 4.0, "mean_A": 2.02}}}, "the_leads'_atoms_within_its_range_of_heights": {"Al": {"atoms": 10, "mean_bader_charge_e": 2.12, "mean_hirshfeld_moment_muB": 0.0}, "Ru": {"atoms": 10, "mean_bader_charge_e": -1.95, "mean_hirshfeld_moment_muB": 0.0}}, "the_leads'_atoms_that_it_touches_beyond_that_range": {"Al": {"atoms": 2, "mean_bader_charge_e": 2.23, "mean_hirshfeld_moment_muB": 0.0}, "Ru": {"atoms": 4, "mean_bader_charge_e": -1.31, "mean_hirshfeld_moment_muB": 0.0}}}, "the leads' deeper relaxed planes": {"lower RuAl": {"Al": {"atoms": 9, "mean_bader_charge_e": 2.11, "mean_hirshfeld_moment_muB": 0.0}, "Ru": {"atoms": 8, "mean_bader_charge_e": -2.24, "mean_hirshfeld_moment_muB": 0.0}}, "upper RuAl": {"Ru": {"atoms": 8, "mean_bader_charge_e": -2.23, "mean_hirshfeld_moment_muB": 0.0}, "Al": {"atoms": 9, "mean_bader_charge_e": 2.11, "mean_hirshfeld_moment_muB": 0.0}}}, "net_bader_charge_e_per_nm2": {"C": -5.1}}, "notes": ["From the bottom up, the repeat's layers of atoms around the C are 5 Al + 5 Ru / 5 Al + 5 Ru / 1 C / 5 Al + 5 Ru / 5 Al + 5 Ru / 1 C / 5 Al + 5 Ru / 5 Al + 5 Ru, with 2.1, 1.1, 1.1, 2.1, 1.1, 1.1 and 2.1 Å between their mean heights. The plane there that the fewest bonds between the leads' atoms cross has 97% as many as in the lower crystal, counting a bond as fading from 2.66 to 2.97 Å.", "r²SCAN found moments of up to 0.4 μB in the stack, 0.3 μB in the lower half and 0.4 μB in the upper half, counting the slab's far faces. The other methods' single points lost them, so those moments may be an artefact of r²SCAN."], "structure": {"about": "The relaxed slab. Its first 20 atoms and its next 20 are perfect crystal, which the lower and the upper lead continue.", "cell_A": [[7.3069, 0.0, 0.0], [2.4356, 8.6113, 0.0], [0.0, 0.0, 33.0]], "atoms_A": [["Al", 7.307, 2.583, 8.609], ["Al", 2.436, 6.028, 8.609], ["Al", 2.436, 0.861, 8.609], ["Al", 4.871, 4.306, 8.609], ["Al", 7.307, 7.75, 8.609], ["Ru", 4.871, 1.722, 8.609], ["Ru", 7.307, 5.167, 8.609], ["Ru", 0.0, 0.0, 8.609], ["Ru", 2.436, 3.445, 8.609], ["Ru", 4.871, 6.889, 8.609], ["Al", 6.089, 0.861, 6.5], ["Al", 1.218, 4.306, 6.5], ["Al", 3.653, 7.75, 6.5], ["Al", 3.653, 2.583, 6.5], ["Al", 6.089, 6.028, 6.5], ["Ru", 3.653, 0.0, 6.5], ["Ru", 6.089, 3.445, 6.5], ["Ru", 8.525, 6.889, 6.5], ["Ru", 1.218, 1.722, 6.5], ["Ru", 3.653, 5.167, 6.5], ["Ru", 3.649, 5.164, 23.535], ["Ru", 1.214, 1.719, 23.535], ["Ru", 8.521, 6.886, 23.535], ["Ru", 6.085, 3.442, 23.535], ["Ru", 3.649, -0.003, 23.535], ["Al", 1.214, 4.303, 23.535], ["Al", 6.085, 0.858, 23.535], ["Al", 6.085, 6.025, 23.535], ["Al", 3.649, 2.581, 23.535], ["Al", 3.649, 7.747, 23.535], ["Ru", 2.431, 3.442, 25.644], ["Ru", -0.004, -0.003, 25.644], ["Ru", 7.303, 5.164, 25.644], ["Ru", 4.867, 1.719, 25.644], ["Ru", 4.867, 6.886, 25.644], ["Al", 7.303, 2.581, 25.644], ["Al", 7.303, 7.747, 25.644], ["Al", 4.867, 4.303, 25.644], ["Al", 2.431, 0.858, 25.644], ["Al", 2.431, 6.025, 25.644], ["Al", 3.619, 7.653, 14.937], ["Al", 3.577, 2.467, 14.987], ["Al", 6.03, 5.94, 15.029], ["Al", 6.028, 0.805, 14.975], ["Al", 8.301, 4.02, 15.31], ["Ru", 8.511, 6.758, 14.95], ["Ru", 1.143, 1.628, 14.938], ["Ru", 3.524, 5.073, 15.002], ["Ru", 6.097, 8.508, 14.949], ["Ru", 5.955, 3.372, 15.031], ["Al", 2.6, 6.24, 12.563], ["Al", 2.432, 0.829, 12.843], ["Al", 4.866, 4.285, 12.853], ["Al", 7.335, 7.762, 12.813], ["Al", 7.241, 2.581, 12.857], ["Ru", 7.357, 5.148, 12.901], ["Ru", 7.296, 0.038, 12.843], ["Ru", 2.385, 3.5, 12.899], ["Ru", 4.945, 6.853, 12.849], ["Ru", 4.823, 1.719, 12.849], ["Al", 1.216, 4.309, 10.696], ["Al", 3.673, 7.777, 10.693], ["Al", 3.652, 2.572, 10.716], ["Al", 6.092, 6.023, 10.709], ["Al", 6.085, 0.875, 10.718], ["Ru", 6.089, 3.455, 10.733], ["Ru", 8.501, 6.901, 10.672], ["Ru", 1.221, 1.739, 10.743], ["Ru", 3.678, 5.137, 10.678], ["Ru", 3.656, -0.004, 10.712], ["Ru", 4.738, 1.643, 17.187], ["Ru", 4.808, 6.757, 17.128], ["Ru", 2.438, 3.318, 17.23], ["Ru", 9.608, 8.536, 17.104], ["Ru", 7.258, 5.109, 17.206], ["Al", 2.222, 0.554, 16.834], ["Al", 2.369, 5.971, 17.182], ["Al", 7.215, 2.48, 17.159], ["Al", 7.225, 7.649, 17.128], ["Al", 4.849, 4.231, 17.19], ["Ru", 3.602, 0.034, 19.257], ["Ru", 3.634, 5.198, 19.294], ["Ru", 1.272, 1.694, 19.249], ["Ru", 8.468, 6.888, 19.291], ["Ru", 6.155, 3.412, 19.307], ["Al", 3.594, 7.729, 19.253], ["Al", 1.227, 4.324, 19.321], ["Al", 6.084, 0.834, 19.295], ["Al", 6.061, 6.004, 19.303], ["Al", 3.815, 2.792, 19.587], ["Ru", 4.867, 6.906, 21.401], ["Ru", 2.405, 3.455, 21.47], ["Ru", 0.003, 0.006, 21.405], ["Ru", 7.305, 5.162, 21.431], ["Ru", 4.893, 1.689, 21.468], ["Al", 2.427, 6.039, 21.422], ["Al", 7.306, 2.576, 21.438], ["Al", 7.307, 7.735, 21.434], ["Al", 4.885, 4.332, 21.454], ["Al", 2.432, 0.863, 21.453], ["C", 1.796, 5.121, 13.931], ["C", 3.011, 1.645, 18.237]]}, "run_times": ["r²SCAN relaxation of a bulk crystal, in our DFT code (2 atoms): 8 s on 16 vCPUs (AMD EPYC).", "r²SCAN relaxation of the bulk crystals on their common plane lattice, in our DFT code (2 atoms): 12 s on 16 vCPUs (AMD EPYC).", "search for the stack's forms with the learned potentials PET-MAD-XS and PET-MAD, 7 runs (102 atoms): 901 to 1,437 s each on 16 vCPUs (AMD EPYC, Intel Xeon).", "r²SCAN relaxation of the stack, in our DFT code, 12 runs (100 to 102 atoms): 153 to 799 s each on 16 vCPUs (AMD EPYC, Intel Xeon).", "r²SCAN single point of a strained bulk crystal, in our DFT code (2 atoms): 20 s on 16 vCPUs (AMD EPYC).", "r²SCAN single point, in our DFT code, 5 runs (40 to 102 atoms): 455 to 3,845 s each on 16 vCPUs (AMD EPYC, Intel Xeon).", "search for the weakest cut with the learned potentials PET-MAD-XS and PET-MAD, 2 runs (102 atoms): 165 to 171 s each on 16 vCPUs (AMD EPYC, Intel Xeon).", "r²SCAN relaxation of one of the parted halves, in our DFT code, 12 runs (40 to 62 atoms): 36 to 181 s each on 16 vCPUs (AMD EPYC, Intel Xeon).", "PBEsol relaxation of a bulk crystal, in our DFT code (2 atoms): 9 s on 16 vCPUs (AMD EPYC).", "PBEsol single point, in our DFT code, 2 runs (40 to 62 atoms): 110 to 132 s each on 16 vCPUs (AMD EPYC).", "RPBE relaxation of a bulk crystal, in our DFT code (2 atoms): 11 s on 16 vCPUs (AMD EPYC).", "RPBE single point, in our DFT code, 2 runs (40 to 62 atoms): 132 to 184 s each on 16 vCPUs (Intel Xeon).", "PBEsol single point, in our DFT code (102 atoms): 15 s on one H100.", "RPBE single point, in our DFT code (102 atoms): 27 s on one H100.", "r²SCAN transmission in our DFT code, 3 runs (202 atoms): 64 to 71 s each on one H100.", "PBEsol transmission in our DFT code (202 atoms): 58 s on one H100.", "LAK transmission in our DFT code (202 atoms): 82 s on one H100."]}